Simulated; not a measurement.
{"formula": "Ca2Au6Sn3", "space_group": "P-62m", "property": "Mössbauer parameters", "of": {"nucleus": "197Au"}, "method": {"name": "r²SCAN", "program": "dft", "known_error": "Those of linear gold(I) were 11 to 38% too small, and those of square-planar gold(III) up to 1.9 mm/s off, most of all where the measured one is near zero."}, "notes": ["Spin–orbit coupling is left out, which can move the gradients at and beside Au and Sn. In our tests it moved some heavy elements' by next to nothing, and Bi's in Bi₂Se₃ by over half.", "The line was fitted to shifts from −1.47 to +2.45 mm/s, so one outside that range may be further off."], "structure": {"cell": {"a": 8.019, "c": 4.625}, "sites": [["Ca", "2c", "1/3", "2/3", 0], ["Au", "3f", 0.2026, 0, 0], ["Au", "3g", 0.6976, 0, 0.5], ["Sn", "3g", 0.3699, 0, 0.5]], "relaxed_in": "r²SCAN", "starting_structure": "a guess, made by putting other elements into a known structure and scaling its cell"}, "values": {"sites": {"Au1": {"isomer_shift_mm_per_s": null, "quadrupole_splitting_mm_per_s": 1.32, "Vzz_1e21_V_per_m2": 11.5, "asymmetry": 0.72, "Vzz_axis": "at right angles to c"}, "Au2": {"isomer_shift_mm_per_s": null, "quadrupole_splitting_mm_per_s": -1.41, "Vzz_1e21_V_per_m2": -12.2, "asymmetry": 0.76, "Vzz_axis": "at right angles to c"}}}, "ground_state": {"method": "r²SCAN", "program": "dft", "energy_above_hull_meV_per_atom": 85, "magnetic_order": "none"}, "notes_on_the_results": {"notes": ["The parameters are for atoms at rest. Velocities are for the γ ray of 77.3 keV. The splitting has the sign of eQVzz, for the ground level's tabulated quadrupole moment Q of +547 mb (Stone, IAEA, INDC(NDS)-0833, 2021). A site's number counts its element's sites in the structure's order.", "At Au1 the isomer shift comes out as +2.50 mm/s.", "At Au2 the isomer shift comes out as +2.22 mm/s.", "By Löwdin's projections in the DFT code, Au1's d orbitals hold 9.70 electrons, and dxy + dx²−y² − (dxz + dyz)/2 − dz² is −0.07, with z along the axis of Vzz; Au2's d orbitals hold 9.69 electrons, and dxy + dx²−y² − (dxz + dyz)/2 − dz² is +0.07, with z along the axis of Vzz. These counts move charge from anions to cations, so they compare only between sites with like neighbours, and to about 0.03 electron. A positive imbalance makes Vzz more positive, but uneven p orbitals, which aren't counted, often outweigh it.", "The isomer shift is against a source in Pt, from the density at the nucleus by a straight line that is fitted to the measured shifts of 12 sites. It misses those by nearly a fifth of their range, so the shift isn't given as a value."]}, "run_times": {"this_property": ["r²SCAN single point with electric field gradients (11 atoms, 896 k-points): 85 s on 4 vCPUs (Intel Xeon).", "r²SCAN single point with electric field gradients on a coarser k-mesh as a check (11 atoms, 396 k-points): 92 s on 4 vCPUs (Intel Xeon).", "r²SCAN single point (11 atoms, 396 k-points): 74 s on 4 vCPUs (Intel Xeon).", "Together these used 17 vCPU-minutes."]}}